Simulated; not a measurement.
{"formula": "ScCo2Ge", "space_group": "Fm-3m", "property": "plasma frequency and Fermi velocity", "method": {"name": "r²SCAN", "program": "The DFT code and BoltzTraP2 26.3.1", "known_error": "In our tests on 28 metals, its plasma frequencies missed the measured ones by 13% in the median and were mostly too high, most of all in the magnets Fe and FeSn, at 1.7 and 2.6 times the measured."}, "notes": ["BoltzTraP2 interpolated the bands from 432 irreducible k-points. The sums over the Fermi surface are at 300 K, without spin–orbit coupling, averaged over magnetic domains. The plasma frequency is Drude's, unscreened. All electrons are taken to have one mean free path λ, which isn't calculated. Correlations that make electrons heavier are left out.", "These are the figures of the magnetic order that is given, and can change much with that order.", "The remaining notes are on the crystal's structure and ground state.", "r²SCAN puts the magnetic metals Cr, Fe and Co too low in energy beside many of their compounds, so one that has been made can seem unstable, most of all where that element is among its competing phases.", "r²SCAN can give a metal moments that are too large, or that the real one lacks, and can choose the wrong order."], "caution": "The crystal's structure or ground state is in some doubt; see the notes after the results.", "structure": {"cell": {"a": 5.949}, "sites": [["Sc", "4a", 0, 0, 0], ["Co", "8c", 0.25, 0.25, 0.25], ["Ge", "4b", 0.5, 0.5, 0.5]], "relaxed_in": "r²SCAN", "starting_structure": "a calculated one from the Materials Project"}, "values": {"plasma_frequency_eV": 3.82, "rms_fermi_velocity_1e5_m_per_s": 5.62, "resistivity_times_mean_free_path_1e-16_ohm_m2": 19.5}, "ground_state": {"method": "r²SCAN", "program": "dft", "energy_above_hull_meV_per_atom": 108, "magnetic_order": "antiferromagnetic"}, "notes_on_the_results": {"notes": ["On their own k-mesh, these sums have 0.23 states per eV and atom at the Fermi level.", "The remaining notes are on the crystal's structure and ground state.", "In its magnetic order, a distortion strains the crystal by up to 2.5%, which is averaged out in the structure that is given."]}, "run_times": {"this_property": ["r²SCAN single point with band energies, 5 runs (8 atoms, 768 k-points, spin-polarised): from 10 s (bands at 189 k-points) to 28 s (bands at 432 k-points) on 16 vCPUs, summing to 89 s.", "BoltzTraP2, band interpolation and Boltzmann transport, 3 runs (8 atoms, 8 bands): from 5 s (84 irreducible k-points) to 6 s (432 irreducible k-points) on 4 vCPUs (Intel Xeon), summing to 16 s.", "Together these used 25 vCPU-minutes."]}}